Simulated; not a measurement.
{"formula": "Rb3AuI2", "space_group": "Immm", "property": "spin–orbit splittings at the band edges", "method": {"name": "r²SCAN with spin–orbit coupling", "program": "dft", "known_error": "In our tests on 11 semiconductors with no atom heavier than tellurium, r²SCAN's split-off energies were typically 5% under the measured ones (in Carrier and Wei, arXiv:cond-mat/0403409), while its gaps are usually too narrow, and its spin splittings have had only one test against measurement (Sakano et al., arXiv:1205.3005)."}, "notes": ["The bands, and so the gap, were made self-consistent with spin–orbit coupling, with no atom moved.", "The crystal has an inversion, which with time reversal keeps every level twofold, so no band's spins are split.", "Coordinates of k are in the reciprocal axes of the conventional cell.", "The remaining notes are on the crystal's structure and ground state.", "In our tests on compounds of Rh, Ir, Pd, Pt or Au with oxygen or a halogen, the gap in r²SCAN+rVV10 was typically 30 to 50% narrower than HSE06's, which may itself be too wide."], "structure": {"cell": {"a": 5.057, "b": 7.183, "c": 15.192}, "sites": [["Rb", "2a", 0, 0, 0], ["Rb", "4i", 0, 0, 0.3428], ["Au", "2d", 0.5, 0, 0.5], ["I", "4j", 0.5, 0, 0.1698]], "relaxed_in": "r²SCAN+rVV10", "starting_structure": "a calculated one, made by putting other elements into a structure from the Materials Project or the Crystallography Open Database and relaxing it with the learned potential PET-OMat"}, "values": {"r²SCAN_gap_without_the_coupling_eV": 3.79, "r²SCAN_gap_with_the_coupling_eV": 3.69, "valence_top_at": "zone-boundary point k = (0.5, 0.5, 0.5)", "conduction_bottom_at": "zone-boundary point k = (0.5, 0.5, 0)", "valence_spin_splitting_meV": 0, "valence_spin_splitting_coefficient_α_eV_Å": 0, "conduction_spin_splitting_meV": 0, "conduction_spin_splitting_coefficient_α_eV_Å": 0}, "ground_state": {"method": "r²SCAN+rVV10", "program": "dft", "energy_above_hull_meV_per_atom": 45, "magnetic_order": "none"}, "notes_on_the_results": {"notes": ["Without the coupling, the conduction edge at the zone-boundary point k = (0.5, 0.5, 0) has three levels within 875 meV. With it, the second pair of levels there lies 699 meV higher than the first, and the third 1.04 eV higher. The closest fit to one threefold level has a split-off energy of 464 meV. That doesn't count as a value, since levels so far apart may be unrelated, and fit by chance.", "Without the coupling, the valence edge isn't a threefold level that lies clear of the other bands, so it gets no split-off energy."]}, "run_times": {"this_property": ["r²SCAN single point, 2 runs (6 atoms): 8 s (48 k-points) and 15 s (144 k-points) on 4 vCPUs (Intel Xeon).", "r²SCAN single point with band energies, 2 runs (6 atoms, 48 k-points): 13 s (bands at 15 k-points) and 19 s (bands at 44 k-points) on 4 vCPUs (Intel Xeon).", "r²SCAN+SOC single point with band energies (6 atoms, 48 k-points, with a search for the band edges over many further k-points): 16 s on 16 vCPUs (Intel Xeon).", "Together these used 7.9 vCPU-minutes."]}}